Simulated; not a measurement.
{"what": "The passage of one Mn atom through graphene with a divacancy whose 4 rim atoms are replaced by N.", "series": ["Metals through graphene with a divacancy whose 4 rim atoms are replaced by N (the metal changes)", "Mn through openings in graphene (the opening changes)"], "method": "Plane-wave PAW DFT in our DFT code, with a smooth cutoff about 510 eV, Gaussian smearing of 0.05 eV, a dipole correction and a search for lower electronic states at each minimum and top. Structures, and every value that names no other method, are from r²SCAN+rVV10 on a shifted 2×2 k-mesh, at its own lattice constant. The values of HSE06+rVV10, rev-vdW-DF2, RPBE are single points at those structures, and not their own minima or saddles. HSE06's rVV10 has our DFT code's own fitted damping. RPBE has no dispersion. Each value under energies includes the change that r²SCAN+rVV10 gave on a shifted 4×4 k-mesh. The periodic cell is neutral, with one guest, and the sheet free-standing, with no substrate, metal film or field. Energies are static, with no zero-point or thermal terms, and with collinear spin and no spin–orbit coupling.", "search": "The learned potential PET-MAD-S 1.6 proposed the structures: it dropped the atom on up to ten spots of each face (or of one, where they're alike) and put it at 16 random places in the sheet, all within 2.5 Å of the defect's middle. The minima and tops given here were then relaxed in r²SCAN+rVV10, with every atom free and the cell fixed, the tops by a climbing elastic band. The atom was also dropped into the widest channel in r²SCAN+rVV10 itself. The path is the lowest over all those hops, which may be joined through copies by symmetry. Hops that looked far lower than the highest weren't climbed. No path was tried on which the atom stays behind in place of one of the sheet's, so a lower route may exist.", "lab_check": "The barriers are unchecked, as we found no measured one for a metal's passage through a known opening. Against related measurements, mostly on supported sheets or bulk crystals, r²SCAN+rVV10 missed two of our marks. Taking a top under the free atom's energy plus 0.3 eV as passable, it gave 4 of 5 reported outcomes (3 of them inferred with DFT's help), but not the only one that was blocked, Au at bilayer silica. For K on graphene it gave a binding 46% (0.46 eV) stronger, and a height just over 7% lower, than those on graphite, against marks of 25% and 7%. It met our marks on 6 bond lengths in graphene's holes (1.2% off on average; 4 are EXAFS fits of N-doped carbon powders) and on adatoms' sites and magnetism (5 of 6 right, but not Co's site).", "known_errors": "The search can miss a lower path or minimum. A second one, with other random starts and twice the effort, moved 5 of 58 random cases' barriers by over 0.1 eV: one down by 0.4 eV (53%), and four up by 8 to 14%. Another learned potential led DFT to a barrier over 0.1 eV lower in 2 of 27 (by 4 to 5%), and to such a deeper minimum in 1 of 28 (by 7% of its binding). Cells about twice as large moved 10 barriers by 0.05 eV on average (1.5% of their mean, but 45% of the smallest), and their binding energies by up to 7%, though the cases that depend most on the k-mesh weren't among them. In 4 cases VASP, on the same structures, differed by up to 0.02 eV in the barrier (at most 8%) and up to 0.13 eV in the binding energy (29% of that one).", "definitions": "A minimum counts if the guest has pulled none of the sheet's atoms from its place and lies within 3.3 Å of the defect's axis, or else only where no other was found. A landing is the lowest such one that an atom dropped from that side relaxed into, which can lie within the sheet, or at which the proposed paths stopped at over 0.5 Å from the middle on that side, if the way from there has the same top. A barrier is the path's top over that landing, so it leaves out the energy to get away again afterwards. The binding energy is the free atom's and the empty sheet's, less that of the deepest minimum that counts, which needn't lie on the path. A height is over the sheet's middle plane, as that lies about the atom. The solid metal is Mn started in its antiferromagnetic γ form, which in r²SCAN+rVV10 slides to bcc.", "empty_sheet": {"cell": "C66N4", "unstrained_lattice_constant_A": 2.455, "faces_are_alike": true, "widest_straight_channel_radius_to_the_nuclei_A": 1.92, "buckling_A": 0.3, "cell_moment_muB": {"r²SCAN+rVV10": 0.0, "HSE06+rVV10": 0.0, "rev-vdW-DF2": 0.0, "RPBE": 0.0}, "work_function_of_the_upper_face_eV": 4.51, "about": "This is the lowest form that was found from starts near the plain cut. One whose atoms have hopped to other sites could be lower.", "largest_move_as_the_opening_relaxed_A": 0.17}, "free_atom_moment_muB": {"r²SCAN+rVV10": 5.0, "HSE06+rVV10": 5.0, "rev-vdW-DF2": 5.0, "RPBE": 5.0}, "outcome": "From above the atom relaxes as far as it does from below, so no barrier was found on the way in. What holds it back is the depth of its minimum. In r²SCAN+rVV10 the opening holds the atom 6.3 eV more tightly than the perfect sheet does, so getting away costs more than passing.", "energies": {"barrier_from_above_eV": {"r²SCAN+rVV10": 0.0}, "binding_energy_eV": {"r²SCAN+rVV10": 6.68, "HSE06+rVV10": 5.95, "rev-vdW-DF2": 6.65, "RPBE": 5.72}, "deepest_minimum_over_the_solid_metal_eV": {"r²SCAN+rVV10": -3.23}, "deepest_minimum_over_an_adatom_on_the_perfect_sheet_eV": {"r²SCAN+rVV10": -6.27, "HSE06+rVV10": -5.92, "rev-vdW-DF2": -6.46, "RPBE": -5.96}}, "agreement": {"binding_energy": "The 4 functionals span 0.96 eV (14% of r²SCAN+rVV10's value), and agree on the sign."}, "landing_from_above": {"height_A": 0.01, "nearest_neighbours_A": {"N": [1.9, 1.9, 1.9, 1.9]}, "guest_hirshfeld_moment_muB": 3.18, "guest_bader_charge_e": 1.48, "largest_move_of_a_sheet_atom_A": 0.17, "cell_moment_muB": {"r²SCAN+rVV10": 3.0, "HSE06+rVV10": 3.0, "rev-vdW-DF2": 3.0, "RPBE": 3.0}, "work_function_of_the_upper_face_eV": 4.08}, "structures": {"about": "Cartesian positions in Å, from r²SCAN+rVV10, of the guest and of 24 of the sheet's atoms about its way.", "cell": [[14.728, 0.0, 0.0], [-7.364, 12.755, 0.0], [0.0, 0.0, 14.0]], "empty": ["C -1.75 2.47 -0.07", "N -0.57 1.83 -0.15", "C -1.82 3.90 -0.04", "C 1.82 -3.90 0.04", "N 0.57 -1.83 0.15", "C 1.75 -2.47 0.06", "N 1.87 0.43 -0.15", "C 3.02 -0.27 -0.07", "C 0.58 2.49 -0.12", "C 1.87 1.75 -0.12", "C -0.60 4.62 -0.04", "C 0.62 3.91 -0.06", "C 2.99 -1.72 0.00", "C 4.29 0.38 -0.04", "C 3.08 2.50 -0.06", "C -4.29 -0.38 0.04", "C -3.08 -2.50 0.06", "C -3.02 0.27 0.06", "N -1.87 -0.43 0.15", "C -2.99 1.72 0.00", "C -0.62 -3.91 0.06", "C 0.60 -4.62 0.04", "C -1.87 -1.75 0.12", "C -0.58 -2.49 0.12"], "landing_from_above": ["Mn 0.00 0.00 0.02", "C -1.75 2.46 0.00", "N -0.52 1.83 0.00", "C -1.81 3.89 0.00", "C 1.81 -3.89 0.01", "N 0.52 -1.83 0.02", "C 1.75 -2.46 0.02", "N 1.85 0.46 0.01", "C 3.01 -0.28 0.01", "C 0.65 2.55 -0.01", "C 1.88 1.84 -0.01", "C -0.60 4.63 -0.02", "C 0.64 3.94 -0.02", "C 2.98 -1.72 0.02", "C 4.27 0.38 0.01", "C 3.09 2.52 -0.02", "C -4.27 -0.38 0.02", "C -3.09 -2.52 0.01", "C -3.01 0.28 0.02", "N -1.85 -0.46 0.03", "C -2.98 1.72 0.01", "C -0.64 -3.94 0.00", "C 0.60 -4.63 0.00", "C -1.88 -1.84 0.02", "C -0.65 -2.55 0.02"]}, "run_times": ["relaxation with r²SCAN+rVV10 in our DFT code (2 atoms): 4 s on 8 vCPUs (AMD EPYC).", "starting structures, relaxed by the learned potential PET-MAD-S 1.6 (70 atoms): 80 s on 4 vCPUs (AMD EPYC).", "r²SCAN+rVV10 relaxations in our DFT code, with searches for lower electronic states, 7 runs (70 to 71 atoms): 123 to 285 s each on 16 vCPUs (AMD EPYC).", "a search for resting places and paths, by the learned potential PET-MAD-S 1.6 (71 atoms): 159 s on 8 vCPUs (AMD EPYC).", "single points in our DFT code, with searches for lower electronic states, by r²SCAN+rVV10, rev-vdW-DF2, RPBE, 3 runs (1 to 71 atoms): 64 to 377 s each on 16 vCPUs (AMD EPYC).", "HSE06+rVV10 single point in our DFT code, started from r²SCAN+rVV10's, with searches for lower electronic states, 3 runs (1 to 71 atoms): 12 to 43 s each on one H200.", "r²SCAN+rVV10 relaxation of the solid metal in our DFT code (2 atoms): 24 s on 8 vCPUs (AMD EPYC)."]}